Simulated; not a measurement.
{"formula": "K6InTe4Cl", "space_group": "P6_3mc", "property": "lattice thermal conductivity", "of": {"temperature_K": 300}, "method": {"name": "the phonons' Boltzmann equation with three-phonon, four-phonon and isotope scattering, and wave-like tunnelling between branches, on forces from r²SCAN+rVV10", "program": "The DFT code, phono3py 4.13 and FourPhonon 1.3, with our own scripts for the force constants", "known_error": "In our test of r²SCAN near 300 K on 7 crystals with such strongly damped phonons, it was typically a factor of 1.4 from the measured value, and mostly too low."}, "notes": ["The conductivity is a mean over directions, for the perfect lattice as it is at 0 K, whether or not that survives to this temperature.", "The force constants were fitted to the forces in 58 randomly displaced supercells, with Born charges found by perturbation theory with r²SCAN.", "The strongest bonds set the cubic forces' share, which says little of a loosely held atom.", "The carriers' medians are weighted by the heat that each mode carries, and that of the free path needn't be the product of the other two. These medians follow whichever modes still carry the heat, so more scattering can raise them.", "Branches are counted from the lowest at each wavevector.", "The phonons' mesh has 225 wavevectors, and a listed mode's share of the heat is that of all its equivalent wavevectors together. The modes nearest Γ also stand for the longer waves that the mesh misses, so their shares, and those of the lowest frequencies, depend on the mesh. The four-phonon rates are sampled at random, so the lifetime and share of a mode that is scattered mostly that way can be far off.", "Tunnelling between branches is in the conductivity, and is left out of the shares of the heat and of the medians.", "An element's sites are numbered in the order in which the structure lists them.", "Wavevectors q are in the reciprocal axes of the conventional cell.", "The values leave out spin–orbit coupling.", "The remaining notes are on the crystal's structure and ground state.", "The gap in r²SCAN+rVV10 is typically 20 to 30% too narrow, by our tests.", "With spin–orbit coupling a gap in r²SCAN+rVV10 is usually too narrow, so it needn't be nearer the real one than the gap without."], "caution": "Some of these results are doubtful; see the notes after them.", "structure": {"cell": {"a": 11.31, "c": 7.908}, "sites": [["K", "6c", 0.1244, 0.8756, 0], ["K", "6c", 0.4805, 0.5195, 0.2989], ["In", "2b", "1/3", "2/3", 0.6824], ["Te", "2b", "1/3", "2/3", 0.0361], ["Te", "6c", 0.1979, 0.8021, 0.5752], ["Cl", "2a", 0, 0, 0.2571]], "relaxed_in": "r²SCAN+rVV10", "starting_structure": "a measured one from the Crystallography Open Database"}, "values": {"conductivity_W_per_m_K": 0.38, "conductivity_by_axis_W_per_m_K": {"a": 0.38, "b": 0.38, "c": 0.38}, "isotopically_pure_conductivity_W_per_m_K": 0.38, "conductivity_in_100_nm_grains_W_per_m_K": 0.33, "conductivity_by_axis_within_one_100_nm_grain_W_per_m_K": {"a": 0.34, "b": 0.34, "c": 0.3}, "frequency_below_which_heat_is_carried_in_100_nm_grains_cm-1": {"50%": 22, "90%": 103}, "percent_of_heat_by_the_lowest_three_branches_in_100_nm_grains": 66, "lattice_thermal_diffusivity_mm2_per_s": 0.34, "isochoric_heat_capacity_MJ_per_m3_K": 1.11, "heat_carriers": {"median_free_path_nm": 15, "median_speed_km_per_s": 1.5, "median_lifetime_ps": 8.1, "percent_of_heat_capacity_that_carries_half_the_heat": 0.39}, "frequency_below_which_heat_is_carried_cm-1": {"50%": 21, "90%": 80}, "percent_of_heat_by_frequency_cm-1": {"0 to 20": 46, "20 to 40": 31, "40 to 60": 9, "60 to 80": 4, "80 to 100": 2, "100 to 120": 2, "120 to 140": 2, "over 140": 4}, "percent_of_heat_by_branch": {"1": 29, "2": 18, "3": 27, "4": 1, "5": 1, "6": 1, "7 to 72": 24}, "modes_that_carry_the_most_heat": [{"branch": 3, "at": "q = (0, 0, 1/9)", "equivalent_wavevectors": 2, "frequency_cm-1": 11, "speed_km_per_s": 2.3, "lifetime_ps": 78, "percent_of_heat": 9.5}, {"branch": 1, "at": "q = (1/5, 0, 1/9)", "equivalent_wavevectors": 12, "frequency_cm-1": 13, "speed_km_per_s": 1.5, "lifetime_ps": 24, "percent_of_heat": 8.9}, {"branch": 3, "at": "q = (1/5, 0, 0)", "equivalent_wavevectors": 6, "frequency_cm-1": 22, "speed_km_per_s": 2.9, "lifetime_ps": 9.9, "percent_of_heat": 8.5}, {"branch": 3, "at": "q = (1/5, 0, 1/9)", "equivalent_wavevectors": 12, "frequency_cm-1": 24, "speed_km_per_s": 2.6, "lifetime_ps": 6.4, "percent_of_heat": 6.9}, {"branch": 2, "at": "q = (1/5, 0, 0)", "equivalent_wavevectors": 6, "frequency_cm-1": 13, "speed_km_per_s": 1.8, "lifetime_ps": 22, "percent_of_heat": 6.9}, {"branch": 1, "at": "q = (1/5, 0, 0)", "equivalent_wavevectors": 6, "frequency_cm-1": 12, "speed_km_per_s": 1.6, "lifetime_ps": 16, "percent_of_heat": 4.4}, {"branch": 1, "at": "q = (1/5, 0, 2/9)", "equivalent_wavevectors": 12, "frequency_cm-1": 17, "speed_km_per_s": 1.3, "lifetime_ps": 18, "percent_of_heat": 3.8}, {"branch": 2, "at": "q = (1/5, 0, 1/9)", "equivalent_wavevectors": 12, "frequency_cm-1": 15, "speed_km_per_s": 1.6, "lifetime_ps": 6.4, "percent_of_heat": 2.9}], "heat_capacity_weighted_anharmonic_linewidth_percent_of_frequency": 5.9, "cubic_forces_at_classical_thermal_displacements_percent_of_harmonic": 27, "four_phonon_percent_of_heat_carrying_phonons_scattering": 16, "tunnelling_percent_of_conductivity": 35}, "ground_state": {"method": "r²SCAN+rVV10", "program": "dft", "energy_above_hull_meV_per_atom": 0, "magnetic_order": "none"}, "notes_on_the_results": {"notes": ["The conductivity would be 16% higher without four-phonon scattering, and unchanged in the relaxation-time approximation.", "Our own correction for the longest sound waves, which phono3py's mesh samples poorly, gives 12% of the conductivity.", "The grains' walls are taken to scatter every phonon. The conductivity in grains includes 0.13 W/(m K) of tunnelling, which was calculated again with the walls' scattering added to the modes' widths. The values by axis within one grain include tunnelling.", "Tunnelling isn't calculated again for the mean values without four-phonon scattering and with one isotope of each element, but is held at 0.13 W/(m K).", "By the fitted force constants, the lowest optical mode at Γ is 28 cm⁻¹, moving the atoms mostly perpendicular to c, with 78% of its kinetic energy on Te (67% on Te1 and 11% on Te2) and 21% on K (20% on K2); and the lowest mode of the waves that double the cell, at M, is 25 cm⁻¹, moving the atoms mostly along c, with 67% of its kinetic energy on Te (48% on Te2 and 19% on Te1), 18% on In and 15% on K (12% on K2). Under 40 cm⁻¹ the fit can be off by tens of cm⁻¹, and can hide a weak instability. A mode can be low because its atoms are heavy, so these shares needn't show which atom is held most loosely.", "At 300 K its phonons are strongly damped. Heat then also shifts their frequencies, which is left out, and can change the value by a third or more.", "A separate calculation of its harmonic spectrum, by frozen waves, found no imaginary mode at its own wavevectors.", "The remaining notes are on the crystal's structure and ground state.", "The ground state's band edges weren't searched for again with spin–orbit coupling, so its gap with that may be too wide."]}, "run_times": {"this_property": ["Drawing of randomly displaced supercells: 2 s on 4 vCPUs (AMD EPYC).", "r²SCAN+rVV10 single point, 62 runs: from 13 s (96 atoms, 1 k-point) to 64 s (120 atoms, 4 k-points) on 16 vCPUs (AMD EPYC), summing to 27 min.", "r²SCAN DFPT permittivity and Born charges with their ground state (24 atoms, 36 k-points, further k-points of its own for the field's response): 41 s on 16 vCPUs (AMD EPYC).", "phono3py and FourPhonon, phonon Boltzmann transport with three-phonon scattering and randomly sampled four-phonon processes, after a fit of force constants to given forces (24 atoms, 225 three-phonon q-points): 3.1 min on 16 vCPUs (AMD EPYC).", "Together these used 8.2 vCPU-hours."]}}